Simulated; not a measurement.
{"material": "amorphous Sc₀.₅Si₀.₅O₁.₅N₀.₁₇ on 4H-SiC", "family": "amorphous insulators on GaN and silicon carbide", "design": {"channel": "4H-SiC", "host": "Sc", "guest": "Si", "share": 0.5, "nitrogen": 0.1}, "what": "one cell of amorphous Sc₀.₅Si₀.₅O₁.₅N₀.₁₇", "formula": "Sc21N7O63Si21", "method": "Quenched from the melt with the learned potential PET-MAD, which also gave the vibrations, and relaxed with its cell in r²SCAN (our DFT code). The gap with vibrations is from one snapshot, so its difference from the gap at rest is noisy. A gap is at Γ. It passes over one filled level for every 20 anions, and up to as many empty ones that are spread over fewer than ten atoms. The optical permittivity is from r²SCAN in VASP.", "check_against_measurements": {"summary": "Barriers for holes were compared with 18 photoemission values from three groups, mostly of simple oxides on GaN. A change of insulator within one group's values was 0.63 eV off, against 1.03 eV for predicting no change, but among the metal oxides alone it was hardly better than predicting no change. Barriers for electrons failed the same check (1.6 eV off, no better than no change), and oxynitrides, the interface's own dipole and the other properties are unchecked.", "properties": {"barrier for holes": {"bar": "missed, with an error in a change of 0.63 eV, where 0.5 was allowed and predicting no change gives 1.03", "least_change_taken_as_resolved": "0.65 eV"}}, "failed": {"barrier for electrons": "an error in a change of 1.63 eV, against a bar of 0.50 and 1.60 for predicting no change"}}, "known_limit": "Against 12 measured cases on GaN and SiC, ten of this method's conduction edges were within about 0.8 eV, as often high as low. MgO's was about 3 eV too low, and that of an oxide of Al and Ti 1.5 eV too high. So a change in the barrier for electrons between insulators was no better than predicting none.", "caveats": ["By our own rule, a cell is partly crystallised if its cations' strongest Bragg peak is over half a perfect crystal's. Glassy ones have 0.15 to 0.4 of it, and some lie between.", "The hybrid's gaps of these glasses can miss those of real films by about 2 eV either way. Silica's is 9.9 eV against a measured 8.9 (Afanas'ev and Stesmans, 2000), and MgO's barriers on GaN are 2.3 eV for holes and 0.1 for electrons, against a measured 1.2 and 2.8 (Supardan and colleagues, 2019)."], "quench_ps": 13.8, "partly_crystallised": false, "density_g_cm3": 2.891, "optical_permittivity_zz": 3.099, "gap_ev": {"r2scan": 4.464, "hse06": 5.663, "dielectric_dependent_pbe0": 7.135, "dielectric_dependent_pbe0_with_vibrations": 6.932}, "cations": {"Sc": {"anions_around": 5.619, "median_bond_angstrom": 2.106}, "Si": {"anions_around": 4.0, "median_bond_angstrom": 1.639}}, "largest_force_left_ev_angstrom": 0.025, "structure_from_learned_potential": {"lattice_angstrom": [[11.532, 0.0, 0.0], [0.0, 11.532, 0.0], [0.0, 0.0, 11.532]], "sites_fractional": [["Sc", 0.548, 0.0461, 0.6734], ["O", 0.3642, 0.6347, 0.6027], ["Si", 0.8234, 0.5856, 0.4349], ["O", 0.8794, 0.0401, 0.3399], ["Si", 0.7281, 0.7267, 0.2181], ["Sc", 0.0195, 0.0729, 0.4486], ["Sc", 0.4024, 0.7191, 0.2823], ["O", 0.2663, 0.1545, 0.9019], ["O", 0.5291, 0.8839, 0.7202], ["N", 0.2249, 0.7559, 0.3551], ["O", 0.6396, 0.3385, 0.8146], ["Si", 0.4039, 0.9557, 0.457], ["Si", 0.6999, 0.2109, 0.8287], ["O", 0.7945, 0.6677, 0.3261], ["O", 0.1465, 0.9636, 0.8983], ["O", 0.8267, 0.2397, 0.8902], ["O", 0.6477, 0.6375, 0.7524], ["Si", 0.336, 0.2258, 0.7996], ["O", 0.643, 0.0507, 0.3167], ["Sc", 0.8559, 0.3216, 0.5455], ["O", 0.0161, 0.5874, 0.1961], ["O", 0.1815, 0.1584, 0.4988], ["Sc", 0.4917, 0.7382, 0.7685], ["Sc", 0.1666, 0.9155, 0.269], ["O", 0.9217, 0.1373, 0.5843], ["O", 0.4097, 0.8637, 0.1631], ["O", 0.3948, 0.5582, 0.3775], ["O", 0.3065, 0.2651, 0.3443], ["O", 0.7804, 0.8243, 0.8598], ["O", 0.7507, 0.8675, 0.219], ["Si", 0.2429, 0.145, 0.3711], ["Si", 0.3357, 0.5308, 0.5046], ["O", 0.2039, 0.0491, 0.0971], ["O", 0.3741, 0.6405, 0.1117], ["O", 0.7941, 0.5417, 0.9138], ["Sc", 0.5786, 0.9127, 0.2532], ["Sc", 0.7104, 0.6927, 0.9354], ["O", 0.5982, 0.5573, 0.0324], ["Si", 0.1986, 0.8225, 0.487], ["O", 0.2291, 0.2799, 0.7194], ["N", 0.7721, 0.2267, 0.4164], ["O", 0.6141, 0.3515, 0.2816], ["Si", 0.2506, 0.6751, 0.6822], ["Sc", 0.8597, 0.2432, 0.0677], ["O", 0.8287, 0.4781, 0.6735], ["O", 0.0095, 0.8136, 0.8114], ["Sc", 0.8842, 0.9787, 0.1698], ["Sc", 0.0882, 0.4443, 0.1149], ["Si", 0.4823, 0.6335, 0.0193], ["Si", 0.7594, 0.6069, 0.6706], ["O", 0.8253, 0.3484, 0.2078], ["Sc", 0.189, 0.4184, 0.8292], ["N", 0.1229, 0.1063, 0.293], ["O", 0.8709, 0.6936, 0.6975], ["Si", 0.0554, 0.8639, 0.9328], ["Si", 0.8139, 0.0563, 0.6326], ["Sc", 0.9704, 0.7311, 0.1175], ["O", 0.1771, 0.507, 0.9795], ["Sc", 0.7844, 0.4936, 0.0822], ["O", 0.1453, 0.2803, 0.1198], ["O", 0.5746, 0.9661, 0.0682], ["O", 0.9633, 0.6037, 0.4671], ["O", 0.5445, 0.1765, 0.1337], ["O", 0.3115, 0.8889, 0.5409], ["N", 0.7992, 0.4445, 0.4207], ["O", 0.1218, 0.7571, 0.0039], ["O", 0.4314, 0.1504, 0.7396], ["O", 0.9494, 0.8936, 0.0185], ["N", 0.7948, 0.675, 0.099], ["O", 0.982, 0.1242, 0.1094], ["O", 0.4204, 0.5666, 0.9078], ["O", 0.663, 0.3472, 0.0516], ["O", 0.0282, 0.3696, 0.5502], ["O", 0.5866, 0.7231, 0.2321], ["Si", 0.5698, 0.3142, 0.1537], ["O", 0.9328, 0.4014, 0.0228], ["O", 0.6179, 0.1339, 0.9184], ["Si", 0.7521, 0.0842, 0.3954], ["Si", 0.2492, 0.0321, 0.9625], ["O", 0.3739, 0.345, 0.8657], ["O", 0.2, 0.4816, 0.2496], ["O", 0.3671, 0.956, 0.9592], ["Si", 0.8775, 0.8214, 0.7619], ["O", 0.1915, 0.5241, 0.4922], ["O", 0.0145, 0.8597, 0.2257], ["O", 0.1816, 0.5603, 0.7253], ["O", 0.4705, 0.8551, 0.3836], ["O", 0.7597, 0.0954, 0.0954], ["O", 0.8708, 0.9362, 0.682], ["O", 0.3208, 0.0246, 0.3588], ["Sc", 0.526, 0.4099, 0.925], ["Sc", 0.258, 0.6527, 0.9606], ["O", 0.1584, 0.742, 0.598], ["O", 0.362, 0.4026, 0.5483], ["Si", 0.1135, 0.1505, 0.1531], ["N", 0.5166, 0.7663, 0.9618], ["Sc", 0.1116, 0.6011, 0.3471], ["O", 0.4825, 0.0472, 0.5186], ["Sc", 0.8717, 0.409, 0.8456], ["Sc", 0.0243, 0.5251, 0.6234], ["Si", 0.4621, 0.884, 0.033], ["Sc", 0.2042, 0.3237, 0.5518], ["N", 0.7154, 0.1317, 0.7084], ["O", 0.7333, 0.6327, 0.5358], ["O", 0.7401, 0.0127, 0.5184], ["O", 0.3023, 0.7362, 0.7964], ["Sc", 0.3502, 0.4126, 0.2681], ["O", 0.4503, 0.3826, 0.1257], ["O", 0.0268, 0.4214, 0.7813], ["Si", 0.627, 0.0965, 0.0522], ["Si", 0.7515, 0.3421, 0.3304], ["O", 0.1027, 0.9205, 0.4501]]}, "structure_after_r2scan": {"lattice_angstrom": [[10.983, 0.051, 0.72], [0.051, 11.636, 0.277], [0.72, 0.277, 11.918]], "sites_fractional": [["Sc", 0.542, 0.0791, 0.6476], ["O", 0.3535, 0.5951, 0.5941], ["Si", 0.7969, 0.5853, 0.438], ["O", 0.8914, 0.0284, 0.3434], ["Si", 0.7338, 0.7189, 0.2129], ["Sc", 0.0273, 0.0648, 0.4395], ["Sc", 0.4088, 0.7025, 0.3061], ["O", 0.3212, 0.1406, 0.904], ["O", 0.5389, 0.932, 0.7315], ["N", 0.2277, 0.7504, 0.3711], ["O", 0.6444, 0.3454, 0.8368], ["Si", 0.4021, 0.9539, 0.4564], ["Si", 0.6987, 0.2136, 0.8256], ["O", 0.7722, 0.6578, 0.3258], ["O", 0.1593, 0.9766, 0.8934], ["O", 0.8377, 0.2281, 0.8613], ["O", 0.6371, 0.6629, 0.7691], ["Si", 0.3282, 0.2387, 0.8013], ["O", 0.6606, 0.0483, 0.3164], ["Sc", 0.8254, 0.3125, 0.5354], ["O", 0.037, 0.6064, 0.1986], ["O", 0.1817, 0.1596, 0.4876], ["Sc", 0.5034, 0.7898, 0.8011], ["Sc", 0.1985, 0.91, 0.2661], ["O", 0.9262, 0.1451, 0.5682], ["O", 0.3697, 0.8472, 0.1773], ["O", 0.385, 0.5284, 0.3856], ["O", 0.3421, 0.2586, 0.3163], ["O", 0.7659, 0.8357, 0.866], ["O", 0.7722, 0.8555, 0.2166], ["Si", 0.2599, 0.151, 0.3608], ["Si", 0.3037, 0.5038, 0.5089], ["O", 0.2174, 0.0479, 0.0914], ["O", 0.4003, 0.5983, 0.17], ["O", 0.8214, 0.5514, 0.9055], ["Sc", 0.5958, 0.9158, 0.2573], ["Sc", 0.7177, 0.6898, 0.9451], ["O", 0.6096, 0.5437, 0.0288], ["Si", 0.1897, 0.8128, 0.4991], ["O", 0.1888, 0.2573, 0.7676], ["N", 0.7889, 0.2331, 0.3885], ["O", 0.6309, 0.3546, 0.2618], ["Si", 0.2601, 0.6625, 0.6854], ["Sc", 0.8772, 0.2256, 0.0243], ["O", 0.8142, 0.507, 0.677], ["O", 0.0055, 0.8497, 0.8001], ["Sc", 0.9035, 0.9792, 0.1727], ["Sc", 0.0737, 0.437, 0.1492], ["Si", 0.4821, 0.6171, 0.0482], ["Si", 0.7495, 0.6362, 0.6726], ["O", 0.8696, 0.3974, 0.2076], ["Sc", 0.1318, 0.4064, 0.8643], ["N", 0.1423, 0.1091, 0.2883], ["O", 0.8634, 0.725, 0.6872], ["Si", 0.0567, 0.8762, 0.917], ["Si", 0.8069, 0.0739, 0.627], ["Sc", 0.9884, 0.74, 0.1135], ["O", 0.152, 0.5042, 0.9986], ["Sc", 0.8, 0.4875, 0.0669], ["O", 0.1621, 0.2839, 0.1147], ["O", 0.5627, 0.9588, 0.0823], ["O", 0.9424, 0.6024, 0.4554], ["O", 0.5604, 0.1655, 0.1406], ["O", 0.3008, 0.8846, 0.5426], ["N", 0.7644, 0.4458, 0.4293], ["O", 0.1196, 0.7588, 0.9693], ["O", 0.4323, 0.2023, 0.7067], ["O", 0.9511, 0.9008, 0.0183], ["N", 0.8085, 0.6655, 0.0959], ["O", 0.9939, 0.1309, 0.1155], ["O", 0.4056, 0.5621, 0.9531], ["O", 0.7162, 0.3226, 0.0566], ["O", 0.995, 0.3658, 0.5421], ["O", 0.5862, 0.7337, 0.2252], ["Si", 0.5935, 0.3006, 0.1474], ["O", 0.956, 0.3782, 0.9748], ["O", 0.619, 0.1266, 0.9199], ["Si", 0.7614, 0.0914, 0.3898], ["Si", 0.266, 0.0241, 0.96], ["O", 0.3477, 0.3591, 0.8631], ["O", 0.1815, 0.4596, 0.2715], ["O", 0.3735, 0.9268, 0.962], ["Si", 0.8694, 0.8418, 0.76], ["O", 0.1622, 0.5415, 0.4977], ["O", 0.0456, 0.8661, 0.2096], ["O", 0.1891, 0.5699, 0.7788], ["O", 0.4796, 0.8532, 0.387], ["O", 0.7734, 0.0755, 0.0727], ["O", 0.8531, 0.9561, 0.6816], ["O", 0.3327, 0.0224, 0.3557], ["Sc", 0.4935, 0.4077, 0.9335], ["Sc", 0.2408, 0.6331, 0.921], ["O", 0.1564, 0.7288, 0.616], ["O", 0.2905, 0.3742, 0.5589], ["Si", 0.1303, 0.1536, 0.153], ["N", 0.5172, 0.7527, 0.9919], ["Sc", 0.1073, 0.6059, 0.346], ["O", 0.4718, 0.0478, 0.5121], ["Sc", 0.8518, 0.4124, 0.8238], ["Sc", 0.0031, 0.5239, 0.6006], ["Si", 0.4529, 0.8681, 0.0562], ["Sc", 0.1423, 0.2837, 0.603], ["N", 0.7098, 0.1699, 0.6925], ["O", 0.7159, 0.6483, 0.5443], ["O", 0.7269, 0.0411, 0.5238], ["O", 0.3337, 0.7336, 0.77], ["Sc", 0.3541, 0.4203, 0.2556], ["O", 0.4728, 0.3654, 0.107], ["O", 0.0224, 0.4204, 0.7429], ["Si", 0.6334, 0.083, 0.0482], ["Si", 0.7654, 0.3596, 0.3188], ["O", 0.0911, 0.909, 0.4631]]}, "run_times": ["r²SCAN and HSE06 on the channel's crystal in our DFT code (8 atoms): 8 s on 16 vCPUs (Intel Xeon).", "melt, quench and vibrations of the glass with PET-MAD, 6 runs (112 atoms): 2,454 to 2,756 s each on 4 vCPUs (AMD EPYC).", "r²SCAN relaxation of the glass in our DFT code, 6 runs (112 atoms): 258 to 457 s each on 16 vCPUs (Intel Xeon).", "levels of the glass in our DFT code, once with HSE06 and twice with dielectric-dependent PBE0, 6 runs (112 atoms): 338 to 766 s each on 16 vCPUs (Intel Xeon).", "melt and quench of the insulator on the channel with PET-MAD, 10 runs (286 atoms): 580 to 1,514 s each on 16 vCPUs (AMD EPYC, Intel Xeon).", "r²SCAN relaxation of the stack in our DFT code, 10 runs (382 atoms): 245 to 644 s each on 16 vCPUs (Intel Xeon)."]}